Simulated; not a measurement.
{"formula": "HfV6P4", "space_group": "P-6m2", "property": "magnetic ground state among collinear orders", "method": {"name": "r²SCAN", "program": "dft", "known_error": "On metals of V to Ni other than oxides and halides in our tests, it told rightly whether a magnet has a net moment or is an antiferromagnet in 82 of 96, made strong magnets' net moments 14% too large on average, and gave moments to 13 of 22 that have no magnetic order. Its competing phases and elements may have used any of our builds. Put on one zero, their energies agreed within 0.13 meV per atom in nine of ten, but about one magnetic run in fifty ended in another state."}, "notes": ["The moments are spins alone, and a site's is that within a sphere whose radius is about 0.4 of its atom's shortest bond.", "A label such as V1 counts that element's sites, in the structure's order.", "The values with spin–orbit coupling rest on a further run, with no atom moved and the spins started along c. All the others leave it out.", "Moments that are too large can reverse the polarisation's sign, as they do in iron.", "In our tests r²SCAN made most magnetic metals' net moments too large, a few by over half. A weak moment can be several times too large, and even a large one may not be real."], "caution": "Some of these results are doubtful; see the notes after them.", "values": {"magnetic_order": "ferrimagnetic", "kind_of_order_is_decided_in_this_method": true, "net_moment_μB_per_formula_unit": 2.26, "magnetisation_T": 0.18, "site_moments_μB": {"Hf": 0.1, "V1": -0.34, "V2": 0.84, "P2": 0.03}, "spin_polarisation_at_fermi_level_percent": -28, "with_spin_orbit": {"sizes_of_spin_moments_μB": {"V": {"from": 0.33, "to": 0.84}}, "net_spin_moment_μB_per_formula_unit": 2.28}, "without_it_on_the_same_k_points": {"sizes_of_spin_moments_μB": {"V": {"from": 0.33, "to": 0.84}}, "net_spin_moment_μB_per_formula_unit": 2.29}, "list_of_orders": [{"order": "the ground state's order (spins opposed in all of the V1–V2 pairs at 2.74 Å, none of the V1–V1 pairs at 2.92 Å and none of the V2–V2 pairs at 3.27 Å)", "energy_meV_per_magnetic_atom": 0}, {"order": "spins opposed in all of the V1–V2 pairs at 2.74 Å, 2/3 of the V1–V1 pairs at 2.92 Å and none of the V2–V2 pairs at 3.27 Å (0.3 to 0.6 μB on V)", "energy_meV_per_magnetic_atom": 28}, {"order": "spins opposed in all of the V2–V2 pairs at 3.27 Å (0.3 μB on only half of the V)", "energy_meV_per_magnetic_atom": 39}]}, "structure": {"cell": {"a": 7.248, "c": 3.271}, "sites": [["Hf", "1a", 0, 0, 0], ["V", "3j", 0.5323, 0.4677, 0], ["V", "3k", 0.2015, 0.7985, 0.5], ["P", "1c", "1/3", "2/3", 0], ["P", "3k", 0.8202, 0.1798, 0.5]], "relaxed_in": "r²SCAN", "starting_structure": "a calculated one, made by putting other elements into a structure from the Materials Project or the Crystallography Open Database and relaxing it with the learned potential PET-OMat"}, "ground_state": {"method": "r²SCAN", "program": "dft", "energy_above_hull_meV_per_atom": 59}, "notes_on_the_results": {"notes": ["By their coarse meshes of k-points, the list's energies can be several meV off.", "The polarisation is averaged over about 0.1 eV, and is negative since it favours the minority spin.", "This is the lowest state found from 16 collinear starts. The list's distances and energies, per magnetic atom, are from rougher runs with fewer k-points, on the structure relaxed from parallel spins. Some spins of a parallel start turned over by themselves, so there is no relaxed parallel state to compare with. The list leaves out the state without moments, which lies at +41. The atoms that count as magnetic here are half of the V."]}}